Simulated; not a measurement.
{"formula": "GdYAg2Se4", "space_group": "Cmm2", "property": "magnetic ground state among collinear orders", "method": {"name": "r²SCAN", "program": "dft", "known_error": "On compounds whose moments are Gd's in our tests, it told rightly whether a magnet has a net moment or is an antiferromagnet in 74 of 88, and gave a net moment to 14 of the 68 antiferromagnets. Its competing phases and elements may have used any of our builds. Put on one zero, their energies agreed within 0.13 meV per atom in nine of ten, but about one magnetic run in fifty ended in another state."}, "notes": ["The moments are spins alone, and a site's is that within a sphere whose radius is about 0.4 of its atom's shortest bond.", "The gap in r²SCAN is typically 20 to 30% too narrow, by our tests."], "caution": "Some of these results are doubtful; see the notes after them.", "structure": {"cell": {"a": 9.615, "b": 9.62, "c": 4.306}, "sites": [["Ag", "4c", 0.25, 0.25, 0], ["Gd", "2a", 0, 0, 0.2169], ["Y", "2b", 0, 0.5, 0.7796], ["Se", "4d", 0.2031, 0, 0.7244], ["Se", "4e", 0, 0.2999, 0.2716]], "relaxed_in": "r²SCAN", "starting_structure": "a calculated one from the Open Quantum Materials Database"}, "values": {"magnetic_order": "antiferromagnetic", "kind_of_order_is_decided_in_this_method": true, "net_moment_μB_per_formula_unit": 0.0, "site_moments_μB": {"Gd": [6.98, -6.98]}, "list_of_orders": [{"order": "the ground state's order (spins opposed in all of the Gd–Gd pairs at 4.31 Å and half at 6.80 Å)", "energy_meV_per_magnetic_atom": -1.3}, {"order": "spins opposed in all of the Gd–Gd pairs at 4.31 Å and all at 6.80 Å", "energy_meV_per_magnetic_atom": -1.3}, {"order": "spins opposed in all of the Gd–Gd pairs at 4.31 Å and none at 6.80 Å", "energy_meV_per_magnetic_atom": -1.0}, {"order": "spins opposed in none of the Gd–Gd pairs at 4.31 Å and half at 6.80 Å", "energy_meV_per_magnetic_atom": -0.3}, {"order": "parallel spins", "energy_meV_per_magnetic_atom": 0}]}, "ground_state": {"method": "r²SCAN", "program": "dft", "energy_above_hull_meV_per_atom": 0}, "notes_on_the_results": {"notes": ["By their coarse meshes of k-points, the list's energies can be several meV off.", "Spins are opposed in all of the Gd–Gd pairs at 4.31 Å. The spins form alternating (111) layers, 3.6 Å apart.", "This is the lowest state found from six collinear starts. The list's distances and energies, per Gd, are from rougher runs with fewer k-points, on the structure relaxed from parallel spins. With the full k-points, and relaxed only where that promised a gain, this state lies 1.2 meV per Gd below parallel spins. Relaxing this order promised next to no gain, so its structure is the one to which the parallel start relaxed. The list leaves out further states, from −0.1 up."]}}